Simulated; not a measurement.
{"formula": "FeSe", "space_group": "Cmme", "property": "relaxed structure and ground state", "method": {"name": "PBE0", "program": "dft", "in_general": "The crystal is relaxed with density functional theory in a plane-wave PAW code, using PBE0, a hybrid functional with a quarter of exact exchange, with spin. DFT starts from a learned potential's guess (PET-MAD or PET-OMat) where that lies near the starting structure, and from the starting structure too where the guess goes far. A few collinear magnetic orders are tried wherever a moment survives, and the relaxation keeps the starting symmetry unless such an order lowers it. All this is at 0 K, for perfectly ordered crystals, without zero-point energy, spin–orbit coupling, a Hubbard U or long-range dispersion forces. Here r²SCAN relaxes each crystal first and searches its magnetic orders. PBE0 then relaxes it again on a coarser k-mesh, and its energy is corrected to the usual mesh by the change that r²SCAN shows between the two. In HSE06, where we tested it, that leaves an error of about 2 meV per atom in an insulator, and up to 20 in a metal. Where both functionals give a crystal no moments and a gap of over 0.15 eV, and r²SCAN shows that the coarser mesh displaces its structure, that is corrected in the same way."}, "caution": "Some of these results are doubtful; see the notes after them.", "values": {"volume_Å3_per_atom": 24.92, "density_g_per_cm3": 4.49, "formation_energy_eV_per_atom": -0.586, "band_gap_eV": 2.37, "least_direct_gap_eV": 2.37, "magnetic_order": "antiferromagnetic", "net_spin_moment_μB_per_formula_unit": 0.0, "largest_atomic_spin_moment_μB": 3.35}, "structure": {"cell": {"a": 5.428, "b": 5.833, "c": 6.296}, "sites": [["Fe", "4a", 0.25, 0, 0], ["Se", "4g", 0, 0.25, 0.2307]], "relaxed_in": "PBE0", "starting_structure": "a measured one from the Crystallography Open Database", "before_relaxation": {"space_group": "P4/nmm", "origin_choice": 2, "cell": {"a": 3.774, "c": 5.522}, "sites": [["Fe", "2a", 0.75, 0.25, 0], ["Se", "2c", 0.25, 0.25, 0.2653]]}}, "measured": ["Measured at 295 K, in space group P4/nmm: a = 3.774 Å and c = 5.522 Å (Greenfield et al., Chemistry of Materials, 2014; COD 4002152). The relaxed volume is 26.7% larger. The relaxed crystal is less symmetric than the measured one: its cell's shape differs by strains of up to 6.2%, and its atoms are displaced by up to 0.19 Å."], "notes_on_the_results": {"notes": ["Relaxed FeSe: space group Cmme, 4 atoms in the primitive cell, 24.92 Å³ per atom, 4.49 g/cm³", "The crystal began in space group P4/nmm with 4 atoms in the primitive cell, and lost some of that symmetry.", "Neighbours: Fe has 4 Se at 2.47 Å and 4 Fe (2 at 2.71 and 2 at 2.92 Å) [FeSe₄ tetrahedron]. Se has 4 Fe at 2.47 Å.", "The strongest bonds, judged by their lengths, form layers, and the shortest contact between those is Se–Se at 4.34 Å.", "DFT ends in this structure both from the starting structure and from a learned potential's guess. Those two relaxations were in r²SCAN, from whose result PBE0 went on.", "Formation energy: −0.586 eV per atom, from ferromagnetic bcc Fe (space group Im-3m) and trigonal Se (space group P3_121).", "Magnetism: antiferromagnetic, with no net moment. Spins are parallel out to 2.71 Å, and opposed in all of the Fe–Fe pairs at 2.92 Å and in all at 3.98 Å. The moments within atomic spheres, whose radii are about 0.4 of each atom's shortest bond and so grow with it, are Fe ±3.35 μB. r²SCAN searched the magnetic orders from 19 collinear starts, and its best with opposed spins was then relaxed in PBE0, as were parallel spins. In PBE0 it lies 132 meV per Fe below them, give or take 8 on these k-meshes. So that difference isn't given as the energy between orders. In r²SCAN itself, the best order with opposed spins lies 336 meV per Fe below parallel spins. The parallel state has little or no gap there.", "r²SCAN had relaxed the crystal to 22.28 Å³ per atom.", "In our tests HSE06 gave gaps of over 1 eV to several magnetic chalcogenides of V to Ni that may really be metals. So this one's gap may be false too, and its energy and structure are less sure than usual.", "Band gap (PBE0): 2.37 eV, direct. That is in the zone of the magnetic cell, which is twice as large as the crystal's primitive cell and folds its bands. On this structure r²SCAN's gap is 0.83 eV, and direct."], "on_the_method": {"caveats": ["In our tests HSE06 gave gaps of over 1 eV to several magnetic chalcogenides of V to Ni that may really be metals. So this one's gap may be false too, and its energy and structure are less sure than usual.", "Its layers, chains or molecules are all but unbound in this functional, so its volume probably depends on where the relaxation stopped."]}}, "run_times": {"this_calculation": ["r²SCAN single point, 42 runs: from 4 s (4 atoms, 384 k-points, spin-polarised, light settings) to 24 s (8 atoms, 200 k-points, spin-polarised, light settings) on 4 vCPUs, summing to 7.2 min.", "r²SCAN single point, 9 runs (spin-polarised, light settings): from 7 s (16 atoms, 100 k-points) to 26 s (16 atoms, 128 k-points) on 16 vCPUs, summing to 2.2 min.", "r²SCAN relaxation, 8 runs (4 atoms): from 8 s (150 k-points, spin-polarised, 4 steps) to 18 s (490 k-points, spin-polarised, 13 steps) on 4 vCPUs (AMD EPYC), summing to 93 s.", "r²SCAN relaxation, 24 runs (spin-polarised): from 4 s (8 atoms, 96 k-points, 2 steps) to 72 s (8 atoms, 600 k-points, 6 steps) on 16 vCPUs, summing to 8.4 min.", "r²SCAN single point (16 atoms, 96 k-points, spin-polarised, light settings): 47 s on 16 vCPUs (Intel Xeon).", "PBE0 single point, 3 runs (spin-polarised): from 12 s (8 atoms, 32 k-points) to 20 s (8 atoms, 64 k-points) on 16 vCPUs (AMD EPYC), summing to 49 s.", "PBEsol+U single point, 2 runs (spin-polarised): 2 s (4 atoms, 32 k-points) and 3 s (8 atoms, 16 k-points) on 4 vCPUs (AMD EPYC).", "PBE0 single point, 2 runs (spin-polarised): 49 s (4 atoms, 128 k-points) and 2.1 min (8 atoms, 64 k-points) on 16 vCPUs.", "PBEsol+U search for the lowest filling of the orbitals (4 atoms, 32 k-points, spin-polarised, light settings): 25 s on 4 vCPUs (AMD EPYC).", "PBEsol+U single point (4 atoms, 32 k-points, spin-polarised): 2 s on 4 vCPUs (AMD EPYC).", "PBE0 relaxation, 4 runs (spin-polarised): from 15 s (4 atoms, 72 k-points, 2 steps) to 2.7 min (8 atoms, 64 k-points, 9 steps) on 16 vCPUs (AMD EPYC), summing to 4.8 min.", "r²SCAN single point with band energies (8 atoms, 200 k-points, bands at 117 k-points, spin-polarised): 9 s on 16 vCPUs (AMD EPYC).", "r²SCAN single point with band energies (8 atoms, 200 k-points, bands at 26 k-points, spin-polarised): 15 s on 4 vCPUs (AMD EPYC).", "PBE0 single point with band energies (8 atoms, 32 k-points, bands at 3 k-points, spin-polarised): 25 s on 16 vCPUs (AMD EPYC).", "Together these used 6.1 vCPU-hours."]}}